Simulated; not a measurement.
{"formula": "BaAgTaSe4", "space_group": "P2_1/m", "property": "relaxed structure and formation energy", "method": {"name": "r²SCAN+rVV10", "program": "dft"}, "notes": ["A learned potential took the relaxation's first steps, and DFT finished it. No distortion of lower symmetry was looked for, except any that an order of spins or orbitals brings, so the crystal may be unstable against one.", "The values with spin–orbit coupling rest on a further run, with no atom moved. All the others leave it out.", "The hull is built from a list of measured and predicted phases of these elements, in the same method. Most of those were relaxed by a learned potential and then loosely by DFT, which in a few left the potential's cell as it was.", "In our tests the cohesive energies of 22 transition metals missed by 0.4 eV per atom on average, and a compound carries its elements' errors in proportion.", "A label such as Se1 counts that element's sites, in the structure's order.", "The formation energy is relative to fcc Ag, bcc Ba, bcc Ta and trigonal Se.", "Our list of phases has no other structure of this formula, so none was compared.", "r²SCAN+rVV10 puts Cu's and Ag's filled d levels too high, so such a compound's gap is typically 0.6 to 1.1 eV too narrow, and can close."], "values": {"formation_energy_eV_per_atom": -1.103, "energy_above_hull_meV_per_atom": 59, "cohesive_energy_eV_per_atom": 4.61, "band_gap_eV": 1.91, "gap_is_direct": false, "least_direct_gap_eV": 2.0, "density_g_per_cm3": 6.13, "volume_Å3_per_atom": 28.7, "magnetic_order": "none", "formation_energy_with_spin_orbit_eV_per_atom": -1.102, "band_gap_with_spin_orbit_eV": 1.86, "least_direct_gap_with_spin_orbit_eV": 1.95, "dimensions_of_bonding": 3, "is_polar": false, "nearest_neighbours_Å": {"Ta–Se": 2.38, "Ag–Se": 2.61, "Ba–Se": 3.26}, "neighbours": {"Ag": "4 Se (1 at 2.61, 2 at 2.73 and 1 at 2.79 Å) and 2 Ta at 3.08 and 3.26 Å [AgSe₄, with angles of 88, 97, 98 and 133°]", "Ba": "9 Se at 3.26 to 3.81 Å and 1 Ta at 3.81 Å", "Ta": "4 Se (1 at 2.38, 2 at 2.40 and 1 at 2.43 Å) and 2 Ag at 3.08 and 3.26 Å [TaSe₄ tetrahedron, angles 105 to 115°]", "Se1": "1 Ta at 2.43 Å, 1 Ag at 2.79 Å (Ta–Se–Ag 72°) and 4 Ba (1 at 3.26, 1 at 3.64 and 2 at 3.81 Å)", "Se2": "1 Ta at 2.38 Å, 1 Ag at 2.61 Å (Ta–Se–Ag 76°) and 1 Ba at 3.28 Å", "Se3": "1 Ta at 2.40 Å, 1 Ag at 2.73 Å (Ta–Se–Ag 79°) and 2 Ba at 3.30 and 3.58 Å"}, "shortest_distances_of_other_pairs_Å": {"Ag–Ba": 3.99}, "lowest_mixture_of_other_formulas": [{"formula": "Ba3Ta2Se8", "space_group": "P2", "share_of_atoms": 0.619, "formation_energy_eV_per_atom": -1.608, "structure_is_by_analogy": true}, {"formula": "Ag2Se", "space_group": "P2_12_12_1", "share_of_atoms": 0.214, "formation_energy_eV_per_atom": -0.125, "structure_is_from": "the Materials Project"}, {"formula": "TaSe3", "space_group": "P2_1/m", "share_of_atoms": 0.095, "formation_energy_eV_per_atom": -0.762, "structure_is_from": "the Materials Project"}, {"formula": "TaSe2", "space_group": "P6_3/mmc", "share_of_atoms": 0.071, "formation_energy_eV_per_atom": -0.938, "structure_is_from": "the Materials Project"}], "energy_above_that_mixture_meV_per_atom": 59}, "structure": {"cell": {"a": 6.285, "b": 7.486, "c": 8.833, "beta": 104.79}, "sites": [["Ag", "2e", 0.2003, 0.25, 0.3588], ["Ba", "2e", 0.2637, 0.25, 0.921], ["Ta", "2e", 0.6982, 0.25, 0.3106], ["Se", "2e", 0.8561, 0.25, 0.087], ["Se", "2e", 0.9583, 0.25, 0.5595], ["Se", "4f", 0.4589, -0.0043, 0.2731]], "relaxed_in": "r²SCAN+rVV10", "before_relaxation": {"source": "a calculated one from the Alexandria database", "space_group": "P2_1/m", "cell": {"a": 6.339, "b": 8.154, "c": 8.806, "beta": 103.45}, "sites": [["Ag", "2e", 0.1954, 0.25, 0.3325], ["Ba", "2e", 0.2778, 0.25, 0.9104], ["Ta", "2e", 0.701, 0.25, 0.2988], ["Se", "2e", 0.8567, 0.25, 0.0703], ["Se", "2e", 0.9626, 0.25, 0.5445], ["Se", "4f", 0.4645, 0.012, 0.2677]]}}, "notes_on_the_results": {"notes": ["Through its 4 Se, Ag shares a face with 1 Ba, edges with 2 Ta, and corners with 6 Ba. Through its 9 Se, Ba shares faces with 1 Ag, 2 Ba and 1 Ta, edges with 2 Ba and 2 Ta, and corners with 6 Ag, 4 Ba and 2 Ta. Through its 4 Se, Ta shares a face with 1 Ba, edges with 2 Ag and 2 Ba, and corners with 2 Ba.", "No moments survive from a start with parallel spins.", "The band gap is indirect, from the zone-boundary point k = (0.5, 0, 0) to a point near k = (0.29, 0, −0.32). The least direct gap lies at the zone-boundary point k = (0.5, 0, −0.5). Here k is in the reciprocal axes of the conventional cell."], "on_the_method": {"known_error": "On compounds with a large volume per atom in our tests, it missed measured formation enthalpies by 0.06 eV per atom and volumes by 1.7% on average. Its competing phases and elements may have used any of our builds. Put on one zero, their energies agreed within 0.13 meV per atom in nine of ten, but about one magnetic run in fifty ended in another state."}}, "run_times": {"relaxation_and_ground_state": ["The learned potential PET-MAD, first guess at the structure, which DFT may not use (14 atoms): 14 s on 4 vCPUs (AMD EPYC).", "r²SCAN+rVV10 single point, 2 runs (14 atoms): 20 s (20 k-points) and 22 s (24 k-points, spin-polarised) on 4 vCPUs (AMD EPYC).", "r²SCAN+rVV10 single point (14 atoms, 90 k-points): 12 s on 16 vCPUs (AMD EPYC).", "r²SCAN+rVV10 relaxation (14 atoms, 24 k-points, 7 steps): 14 s on 16 vCPUs (AMD EPYC).", "r²SCAN+rVV10 single point with band energies, 3 runs (14 atoms, 24 k-points): from 9 s (bands at 27 k-points) to 20 s (bands at 86 k-points) on 16 vCPUs (AMD EPYC), summing to 47 s.", "r²SCAN+rVV10 single point with band energies (14 atoms, 24 k-points, bands at 10 k-points): 20 s on 4 vCPUs (AMD EPYC).", "r²SCAN+rVV10+SOC single point with band energies (14 atoms, 20 k-points, bands at 14 k-points): 19 s on 16 vCPUs (AMD EPYC).", "Together these used 30 vCPU-minutes."]}}